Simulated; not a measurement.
{"material": "amorphous Sb₂₉Ge₂₀Te₄₄Se₇", "family": "infrared chalcogenide glasses", "design": {"base": "Te", "second": "Se", "second_percent": 7, "third": "Sb", "third_percent": 29, "fourth": "Ge", "fourth_percent": 20}, "nominal_atomic_percent": {"Ge": 20.0, "Sb": 29.0, "Se": 7.0, "Te": 44.0}, "method": "A learned potential (a NEP) cooled 6 melts of about 100 atoms (starting temperature 1200 K) at 0.7 to 2.1 K/ps, under 0.3 GPa, and another, PET-MAD, annealed them. r²SCAN+rVV10 then relaxed each glass's atoms and volume at 0 K. The melts were cooled under a load, which was chosen to bring six trial glasses near their measured densities. So fast a quench leaves more disorder than a real glass has, and the composition may really crystallise or unmix. The cells were relaxed in r²SCAN+rVV10 at one k-point, without spin, first by VASP and then more tightly by our DFT code, which moved a cell's atoms by up to 0.89 Å. The density, the neighbours, the spectrum and HSE06's levels are our DFT code's, of the cells as it left them. The moduli, the formation energy and any dielectric constant are VASP's, of the cells as VASP had left them. A cell counts as relaxed if no force is over 0.15 eV/Å. A learned potential proposes how the ions follow a strain or a field, and directions in which it slides are pinned. That can leave one cell's modulus a fifth too high. The moduli are Voigt's averages, an upper bound. Neighbours are counted within 0.4 Å of the sum of their covalent radii but not across four-membered rings, and their means are over the atoms. The mean bond length averages each kind of bond's median. The formation energy is from the elements' crystals and molecules, whose runs had their own cutoff and k-meshes, with no correction. The electrons' responses are plain r²SCAN's. The spectrum is our DFT code's, of independent electrons on a 2×2×2 mesh, with the empty bands raised by HSE06's shift. Tauc's line is fitted where α is 100,000 to 400,000 per cm. The index is at 1550 nm, from that spectrum alone. The index leaves out the defects' absorption, below the Tauc gap or under 0.25 eV in r²SCAN. A nearly gapless cell's index can be a fifth from the others'. The gap between a cell's HSE06 levels is left out where its gap at Γ in r²SCAN+rVV10 is under 0.25 eV, as such a cell may have a lower state with spin. In plain r²SCAN the mean gap of the cells whose HSE06 gaps are given is 0.46 eV at Γ, but 0.32 eV on the spectrum's mesh, so a gap at Γ can overstate a cell's band gap.", "check_against_measurements": {"summary": "Against measurements on chalcogenide films and glasses, this method's mean error, and its root-mean-square error in a change, were: density 3% low and 4% (32 cases, and 1 with no value); Young's modulus 14% low and 20% (32 cases); index 7% high and 11% (18 cases); dielectric constant κ 4% high and 24% (8 cases, and 2 with no value); Tauc gap 22% low and 29% (27 cases). Over amorphous materials of all sorts, they were 1% high and 2% for 50 bond lengths, and 1% high and 13% for 53 coordination numbers. Between like materials the Tauc gap did no better than predicting no change. There were too few cases to judge dielectric constant κ. No formation energy or thermal conductivity was compared. The check didn't have our DFT code's relaxation, spectra and levels, so the errors with those are untested.", "properties": {"density": {"bar": "met", "least_change_taken_as_resolved": "10%"}, "Young's modulus": {"bar": "missed, with an error in a change of 20%, against a bar of 13% and 44% for predicting no change", "least_change_taken_as_resolved": "22%"}, "refractive index": {"bar": "missed, with an error in a change of 11%, against a bar of 3.5% and 22% for predicting no change", "least_change_taken_as_resolved": "13%"}, "mean bond length": {"bar": "missed, with an error in a change of 2.7% among films, against a bar of 2% and 22% for predicting no change", "least_change_taken_as_resolved": "4%"}, "mean coordination number": {"bar": "missed, with an error in a change of 13% (15% among films), against a bar of 10% and 69% for predicting no change", "least_change_taken_as_resolved": "17%"}}, "failed": {"Tauc gap, between like materials": "an error in a change of 29%, against a bar of 9% and 24% for predicting no change"}}, "density_g_per_cm3": {"mean": 5.734, "standard_error": 0.044, "cells": 6}, "youngs_modulus_gpa": null, "refractive_index": {"mean": 4.988, "standard_error": 0.069, "cells": 6}, "tauc_gap_ev": {"mean": 0.5, "standard_error": 0.06, "cells": 6}, "mean_coordination": {"mean": 2.807, "standard_error": 0.03, "cells": 6}, "mean_bond_length_angstrom": {"mean": 2.783, "standard_error": 0.008, "cells": 6}, "formation_energy_ev_per_atom": {"mean": 0.012, "standard_error": 0.002, "cells": 6}, "reuss_lower_bound_on_youngs_modulus_gpa": null, "neighbours": {"Ge": {"Ge": {"number": 0.3, "median_distance_angstrom": 2.541}, "Sb": {"number": 0.358, "median_distance_angstrom": 2.72}, "Se": {"number": 0.392, "median_distance_angstrom": 2.485}, "Te": {"number": 2.342, "median_distance_angstrom": 2.72}}, "Sb": {"Ge": {"number": 0.247, "median_distance_angstrom": 2.72}, "Sb": {"number": 0.793, "median_distance_angstrom": 2.921}, "Se": {"number": 0.305, "median_distance_angstrom": 2.668}, "Te": {"number": 1.902, "median_distance_angstrom": 2.889}}, "Se": {"Ge": {"number": 1.119, "median_distance_angstrom": 2.485}, "Sb": {"number": 1.262, "median_distance_angstrom": 2.668}}, "Te": {"Ge": {"number": 1.064, "median_distance_angstrom": 2.72}, "Sb": {"number": 1.254, "median_distance_angstrom": 2.889}}}, "spectrum": {"note": "Near and below the gap it includes the defect states that so fast a quench leaves. There one cell's transition can dominate, and so coarse a mesh can exaggerate it. Points that those lowest transitions dominate are left out.", "photon_energy_ev": [1.0, 1.5, 2.0, 2.5, 3.0, 3.5], "epsilon_2": [10.166, 16.107, 20.079, 21.313, 19.396, 16.43]}, "each_cells_hse06_gap_between_levels_at_gamma_ev": [0.769, 0.862, null, 0.649, 0.532, 0.59], "hse06_shift_of_the_spectrum_ev": 0.24, "each_cells_refractive_index": [5.012, 4.957, 5.368, 4.922, 5.013, 4.757], "notes_on_the_results": {"why_null": "Values of youngs_modulus_gpa and reuss_lower_bound_on_youngs_modulus_gpa that aren't known to be sound are left out.", "remarks": ["3 of the 6 melts showed Bragg peaks at first, and ended amorphous only when cooled again, faster.", "Cell 2 gave no response to a field. As VASP had left it, its gap in r²SCAN is under 0.25 eV on the spectrum's finer mesh, which is too narrow for a finite field, and its response is left out.", "Cell 3 gave no response to a field. As VASP had left it, its gap in r²SCAN is under 0.25 eV, which is too narrow for a finite field.", "Cell 4 gave no response to a field. As VASP had left it, its Born charges missed their sum rule by over 0.1 e an atom, as a stalled run's can, and it is left out.", "HSE06's highest filled and lowest empty levels at Γ may be a defect's.", "HSE06's shift is how much further apart it puts the six levels on each side of the gap, on average, than r²SCAN does.", "Tauc's line is fitted to the cells' mean r²SCAN spectrum of independent electrons, raised by HSE06's shift, where α is 100,000 to 400,000 cm⁻¹.", "The cells that have a spectrum have a mean density of 5.734 g/cm³.", "These cells' mean spectrum absorbs at the index's wavelength (α is about 60,000 cm⁻¹), so that figure is the real part."]}, "run_times": ["melt and quench on a learned NEP in LAMMPS, and an anneal on PET-MAD-S 1.6, 6 runs (98 to 102 atoms): 990 to 1,263 s each on 4 vCPUs (AMD EPYC).", "r²SCAN+rVV10 relaxation in our DFT code, 6 runs (98 to 102 atoms): 95 to 246 s each on 8 vCPUs (AMD EPYC).", "r²SCAN optical spectrum and HSE06 levels in our DFT code, 6 runs (98 to 102 atoms): 132 to 306 s each on 16 vCPUs (AMD EPYC, Intel Xeon)."]}